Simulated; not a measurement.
{"formula": "ZrTi2Ga5", "space_group": "I4/mmm", "property": "relaxed structure and formation energy", "method": {"name": "r²SCAN", "program": "dft", "known_error": "On alloys and other crystals with few anions or none in our tests, it missed measured formation enthalpies by 0.05 eV per atom and volumes by 1.5% on average. Its competing phases and elements may have used one too. Put on one zero, their energies agreed within 0.13 meV per atom in nine of ten, but about one magnetic run in fifty ended in another state."}, "notes": ["A learned potential took the relaxation's first steps, and DFT finished it. No distortion of lower symmetry was looked for, except any that an order of spins or orbitals brings, so the crystal may be unstable against one.", "The hull is built from a list of measured and predicted phases of these elements, in the same method. Most of those were relaxed by a learned potential and then loosely by DFT, which in a few left the potential's cell as it was.", "In our tests the cohesive energies of 22 transition metals missed by 0.4 eV per atom on average, and a compound carries its elements' errors in proportion.", "The states at the Fermi level are averaged over about 0.1 eV.", "A label such as Ga1 counts that element's sites, in the structure's order.", "The formation energy is relative to ω-Zr (lower in r²SCAN than its usual form), ω-Ti (lower in r²SCAN than its usual form) and α-Ga.", "Our list of phases has no other structure of this formula, so none was compared."], "values": {"formation_energy_eV_per_atom": -0.541, "energy_above_hull_meV_per_atom": 17, "cohesive_energy_eV_per_atom": 4.2, "band_gap_eV": 0.0, "states_at_fermi_level_per_eV_per_atom": 0.43, "unenhanced_sommerfeld_coefficient_mJ_per_K2_per_mol_of_atoms": 1.0, "density_g_per_cm3": 6.85, "volume_Å3_per_atom": 16.23, "magnetic_order": "none", "dimensions_of_bonding": 3, "is_polar": false, "nearest_neighbours_Å": {"Ti–Ga": 2.7, "Zr–Ga": 2.8}, "neighbours": {"Zr": "12 Ga (4 at 2.80 and 8 at 2.95 Å) [cuboctahedron]", "Ti": "8 Ga (4 at 2.70 and 4 at 2.86 Å) and 4 Ti at 2.81 Å [cuboctahedron]", "Ga1": "4 Zr at 2.80 Å and 8 Ga at 2.95 Å [cuboctahedron]", "Ga2": "4 Ti (2 at 2.70 and 2 at 2.86 Å), 6 Ga (4 at 2.80 and 2 at 2.95 Å) and 2 Zr at 2.95 Å [cuboctahedron]"}, "shortest_distances_of_other_pairs_Å": {"Zr–Zr": 3.96}, "lowest_mixture_of_other_formulas": [{"formula": "Ti2Ga3", "space_group": "P4/m", "share_of_atoms": 0.625, "formation_energy_eV_per_atom": -0.507, "structure_is_from": "the Materials Project"}, {"formula": "ZrGa2", "space_group": "Imma", "share_of_atoms": 0.375, "formation_energy_eV_per_atom": -0.642, "structure_is_from": "our own calculations"}], "energy_above_that_mixture_meV_per_atom": 17}, "structure": {"cell": {"a": 3.964, "c": 16.522}, "sites": [["Zr", "2a", 0, 0, 0], ["Ti", "4e", 0, 0, 0.2427], ["Ga", "2b", 0, 0, 0.5], ["Ga", "8g", 0, 0.5, 0.1321]], "relaxed_in": "r²SCAN", "before_relaxation": {"source": "a calculated one from the Alexandria database", "space_group": "I4/mmm", "cell": {"a": 3.997, "c": 16.588}, "sites": [["Zr", "2a", 0, 0, 0], ["Ti", "4e", 0, 0, 0.2427], ["Ga", "2b", 0, 0, 0.5], ["Ga", "8g", 0, 0.5, 0.1322]]}}, "notes_on_the_results": {"notes": ["The ZrGa₂ in the mixture lies 26 meV per atom below a measured form, which is in space group Cmmm (COD 1522709).", "The relaxed crystal is itself among the listed phases, one from Alexandria.", "No lower state came from starting with parallel or opposed spins. The first, coarse run had moments, which died in the relaxation."]}, "run_times": {"relaxation_and_ground_state": ["The learned potential PET-MAD, first guess at the structure, which DFT may not use (8 atoms): 10 s on 4 vCPUs (AMD EPYC).", "r²SCAN single point, 10 runs (8 atoms): from 8 s (243 k-points, light settings) to 22 s (243 k-points, spin-polarised, light settings) on 4 vCPUs (AMD EPYC), summing to 2.0 min.", "r²SCAN single point, 4 runs (16 atoms, spin-polarised, light settings): from 9 s (196 k-points) to 26 s (288 k-points) on 16 vCPUs (AMD EPYC), summing to 63 s.", "r²SCAN relaxation, 2 runs (8 atoms, 400 k-points, spin-polarised, 6 steps): 12 to 13 s each on 16 vCPUs (AMD EPYC).", "r²SCAN single point with band energies (8 atoms, 400 k-points, bands at 157 k-points): 19 s on 4 vCPUs (AMD EPYC).", "Together these used 34 vCPU-minutes."]}}